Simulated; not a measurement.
{"formula": "BaMg11Ag", "space_group": "C2/m", "property": "relaxed structure and formation energy", "method": {"name": "r²SCAN", "program": "dft", "known_error": "On alloys and other crystals with few anions or none in our tests, it missed measured formation enthalpies by 0.05 eV per atom and volumes by 1.5% on average. Its competing phases and elements may have used one too. Put on one zero, their energies agreed within 0.13 meV per atom in nine of ten, but about one magnetic run in fifty ended in another state."}, "notes": ["A learned potential took the relaxation's first steps, and DFT finished it. No distortion of lower symmetry was looked for, except any that an order of spins or orbitals brings, so the crystal may be unstable against one.", "The hull is built from a list of measured and predicted phases of these elements, in the same method. Most of those were relaxed by a learned potential and then loosely by DFT, which in a few left the potential's cell as it was.", "In our tests the cohesive energies of 22 transition metals missed by 0.4 eV per atom on average, and a compound carries its elements' errors in proportion.", "The states at the Fermi level are averaged over about 0.1 eV.", "A label such as Mg1 counts that element's sites, in the structure's order.", "The formation energy is relative to bcc Ba, hcp Mg and fcc Ag.", "Our list of phases has no other structure of this formula, so none was compared."], "structure": {"cell": {"a": 5.79, "b": 14.86, "c": 7.871, "beta": 109.71}, "sites": [["Ba", "2a", 0, 0, 0], ["Mg", "2c", 0, 0, 0.5], ["Mg", "4e", 0.25, 0.25, 0], ["Mg", "8j", 0.1015, 0.3915, 0.2297], ["Mg", "8j", 0.1746, 0.176, 0.3597], ["Ag", "2d", 0, 0.5, 0.5]], "relaxed_in": "r²SCAN", "before_relaxation": {"source": "a calculated one from the Alexandria database", "space_group": "C2/m", "cell": {"a": 5.747, "b": 14.956, "c": 7.935, "beta": 109.46}, "sites": [["Ba", "2a", 0, 0, 0], ["Mg", "2c", 0, 0, 0.5], ["Mg", "4e", 0.25, 0.25, 0], ["Mg", "8j", 0.1015, 0.3917, 0.2285], ["Mg", "8j", 0.1729, 0.1766, 0.3595], ["Ag", "2d", 0, 0.5, 0.5]]}}, "values": {"formation_energy_eV_per_atom": -0.075, "energy_above_hull_meV_per_atom": 17, "cohesive_energy_eV_per_atom": 1.9, "band_gap_eV": 0.0, "states_at_fermi_level_per_eV_per_atom": 0.45, "unenhanced_sommerfeld_coefficient_mJ_per_K2_per_mol_of_atoms": 1.07, "density_g_per_cm3": 2.67, "volume_Å3_per_atom": 24.52, "magnetic_order": "none", "dimensions_of_bonding": 3, "is_polar": false, "nearest_neighbours_Å": {"Mg–Ag": 2.88, "Mg–Mg": 2.9, "Ba–Mg": 3.71}, "neighbours": {"Ba": "18 Mg at 3.71 to 3.99 Å and 2 Ag at 4.02 Å", "Mg1": "2 Ag at 2.90 Å, 8 Mg (4 at 3.02 and 4 at 3.14 Å) and 2 Ba at 3.94 Å [icosahedron]", "Mg2": "10 Mg at 2.90 to 3.25 Å and 2 Ba at 3.99 Å [icosahedron]", "Mg3": "1 Ag at 2.88 Å, 9 Mg at 3.02 to 3.40 Å and 2 Ba at 3.71 and 3.74 Å [distorted icosahedron]", "Mg4": "12 Mg at 3.03 to 3.67 Å, 1 Ag at 3.19 Å and 1 Ba at 3.73 Å", "Ag": "10 Mg (4 at 2.88, 2 at 2.90 and 4 at 3.19 Å) and 2 Ba at 4.02 Å [icosahedron]"}, "lowest_mixture_of_other_formulas": [{"formula": "BaMg11", "space_group": "I4_1/amd", "share_of_atoms": 0.559, "formation_energy_eV_per_atom": -0.057, "structure_is_from": "Alexandria"}, {"formula": "BaMg9Ag2", "space_group": "I4_1/amd", "share_of_atoms": 0.364, "formation_energy_eV_per_atom": -0.14, "structure_is_from": "Alexandria"}, {"formula": "Mg26Ag7", "space_group": "Fm-3", "share_of_atoms": 0.077, "formation_energy_eV_per_atom": -0.117, "structure_is_from": "the Materials Project"}], "energy_above_that_mixture_meV_per_atom": 17}, "notes_on_the_results": {"notes": ["The relaxed crystal is itself among the listed phases, one from Alexandria.", "No moments survive from a start with parallel spins."]}, "run_times": {"relaxation_and_ground_state": ["The learned potential PET-MAD, first guess at the structure, which DFT may not use (13 atoms): 17 s on 4 vCPUs (AMD EPYC).", "r²SCAN single point, 3 runs (13 atoms): from 10 s (108 k-points, light settings) to 23 s (324 k-points) on 4 vCPUs, summing to 52 s.", "r²SCAN single point (13 atoms, 108 k-points, spin-polarised, light settings): 9 s on 16 vCPUs (AMD EPYC).", "r²SCAN relaxation (13 atoms, 160 k-points, 4 steps): 8 s on 16 vCPUs (AMD EPYC).", "r²SCAN relaxation (13 atoms, 324 k-points, 4 steps): 4 s on one H100 GPU.", "r²SCAN single point with band energies (13 atoms, 160 k-points, bands at 222 k-points): 19 s on 16 vCPUs (AMD EPYC).", "Together these used 14 vCPU-minutes and 4 s of an H100."]}}